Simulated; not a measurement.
{"formula": "Fe3Ge", "space_group": "Pm-3n", "property": "Bader charges", "method": {"name": "r²SCAN, with Bader's analysis of the density", "program": "our DFT code", "known_error": "In our tests on over 100 crystals, our DFT code's and VASP's mean charges of an element differed by 0.01 e in the median, and by about 0.3 e at most, in perchlorates, where our DFT code's match a calculation with all the electrons."}, "notes": ["A Bader charge is not an oxidation state: in a salt it's usually smaller, and in an alloy it also counts how the atoms share the space.", "Our own script averages the atoms' charges, and gives any maximum of the density on a bond between two like atoms of a non-metal or metalloid to those atoms.", "Electrons between the atoms, as in an electride, count as an atom's unless the density has a maximum there.", "The remaining notes are on the crystal's structure and ground state.", "r²SCAN puts the magnetic metals Cr, Fe and Co too low in energy beside many of their compounds, so one that has been made can seem unstable, most of all where that element is among its competing phases.", "r²SCAN can give a metal moments that are too large, or that the real one lacks, and can choose the wrong order."], "structure": {"cell": {"a": 4.629}, "sites": [["Fe", "6c", 0.25, 0, 0.5], ["Ge", "2a", 0, 0, 0]], "relaxed_in": "r²SCAN", "starting_structure": "a calculated one from the Alexandria database"}, "values": {"mean_charges_e": {"Fe": 0.18, "Ge": -0.55}, "mean_basin_volumes_Å3": {"Fe": 11.4, "Ge": 15.3}}, "ground_state": {"method": "r²SCAN", "program": "our DFT code", "energy_above_hull_meV_per_atom": 6, "magnetic_order": "ferromagnetic"}, "notes_on_the_results": {"notes": ["The remaining notes are on the crystal's structure and ground state.", "The crystal lies 6 meV per atom above another structure of this formula, one from the Materials Project in space group Pm-3m."]}, "run_times": {"this_property": ["Our DFT code, r²SCAN single point with Bader charges (8 atoms, 864 k-points, spin-polarised): 45 s on 4 vCPUs (AMD EPYC)."]}}